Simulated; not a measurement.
{"formula": "BaAuGe2", "space_group": "Cmcm", "property": "relaxed structure and formation energy", "method": {"name": "r²SCAN", "program": "our DFT code", "known_error": "On alloys and other crystals with few anions or none in our tests, it missed measured formation enthalpies by 0.05 eV per atom and volumes by 1.5% on average. Its competing phases and elements may have used one too. Put on one zero, their energies agreed within 0.13 meV per atom in nine of ten, but about one magnetic run in fifty ended in another state."}, "notes": ["A learned potential took the relaxation's first steps, and DFT finished it. No distortion of lower symmetry was looked for, except any that an order of spins or orbitals brings, so the crystal may be unstable against one.", "The values with spin–orbit coupling rest on a further run, with no atom moved. All the others leave it out. In our tests on six compounds, our DFT code and VASP differed by 0.01 eV per atom on average in the coupling's effect on the formation energy.", "The hull is built from a list of measured and predicted phases of these elements, in the same method. Most of those were relaxed by a learned potential and then loosely by DFT, which in a few left the potential's cell as it was.", "In our tests the cohesive energies of 22 transition metals missed by 0.4 eV per atom on average, and a compound carries its elements' errors in proportion.", "The states at the Fermi level are averaged over about 0.1 eV.", "A label such as Ge1 counts that element's sites, in the structure's order.", "The formation energy is relative to bcc Ba, fcc Au and diamond Ge."], "values": {"formation_energy_eV_per_atom": -0.564, "energy_above_hull_meV_per_atom": 28, "cohesive_energy_eV_per_atom": 3.87, "band_gap_eV": 0.0, "states_at_fermi_level_per_eV_per_atom": 0.4, "unenhanced_sommerfeld_coefficient_mJ_per_K2_per_mol_of_atoms": 0.93, "density_g_per_cm3": 8.04, "volume_Å3_per_atom": 24.76, "magnetic_order": "none", "formation_energy_with_spin_orbit_eV_per_atom": -0.579, "band_gap_with_spin_orbit_eV": 0.0, "states_at_fermi_level_with_spin_orbit_per_eV_per_atom": 0.4, "dimensions_of_bonding": 3, "is_polar": false, "nearest_neighbours_Å": {"Au–Ge": 2.61, "Ge–Ge": 2.61, "Ba–Ge": 3.42}, "neighbours": {"Ba": "10 Ge at 3.42 to 3.59 Å and 4 Au at 3.54 Å", "Au": "5 Ge (3 at 2.61 and 2 at 2.73 Å) and 4 Ba at 3.54 Å", "Ge1": "2 Ge at 2.61 Å, 1 Au at 2.61 Å and 6 Ba (4 at 3.53 and 2 at 3.58 Å)", "Ge2": "4 Au (2 at 2.61 and 2 at 2.73 Å), 4 Ge at 3.29 Å and 4 Ba (2 at 3.42 and 2 at 3.59 Å)"}, "lowest_mixture_of_other_formulas": [{"formula": "Ba2AuGe3", "space_group": "Fmmm", "share_of_atoms": 0.486, "formation_energy_eV_per_atom": -0.731, "structure_is_from": "OQMD"}, {"formula": "Ba4Au3Ge20", "space_group": "Pm-3n", "share_of_atoms": 0.285, "formation_energy_eV_per_atom": -0.365, "structure_is_from": "the Materials Project"}, {"formula": "BaAu3Ge", "space_group": "P4/nmm", "share_of_atoms": 0.229, "formation_energy_eV_per_atom": -0.582, "structure_is_by_analogy": true}], "energy_above_that_mixture_meV_per_atom": 28}, "structure": {"cell": {"a": 4.824, "b": 18.37, "c": 4.47}, "sites": [["Ba", "4c", 0, 0.107, 0.25], ["Au", "4c", 0, 0.3212, 0.25], ["Ge", "4c", 0, 0.4633, 0.25], ["Ge", "4c", 0, 0.7517, 0.25]], "relaxed_in": "r²SCAN", "before_relaxation": {"source": "a calculated one from the Alexandria database", "space_group": "Cmcm", "cell": {"a": 4.817, "b": 18.596, "c": 4.557}, "sites": [["Ba", "4c", 0, 0.1071, 0.25], ["Au", "4c", 0, 0.3231, 0.25], ["Ge", "4c", 0, 0.4644, 0.25], ["Ge", "4c", 0, 0.75, 0.25]]}}, "notes_on_the_results": {"notes": ["Another structure of this formula, one built by analogy with a form of BaLaSi₂, in space group Cmcm too but with its atoms arranged differently, lies 19 meV per atom below the crystal. That structure has a formation energy of −0.583 eV per atom and 26.4 Å³ per atom, and is listed with 8 atoms in its primitive cell. On its own mesh of k-points, that structure's gap is zero in r²SCAN.", "The relaxed crystal is itself among the listed phases, one from Alexandria.", "No moments survive from a start with parallel spins."]}, "run_times": {"relaxation_and_ground_state": ["The learned potential PET-MAD, first guess at the structure, which DFT may not use (8 atoms): 13 s on 4 vCPUs (AMD EPYC).", "Our DFT code, r²SCAN single point, 4 runs (8 atoms): from 9 s (168 k-points, light settings) to 26 s (448 k-points) on 4 vCPUs (AMD EPYC), summing to 66 s.", "Our DFT code, r²SCAN relaxation, 2 runs (8 atoms): 13 s (196 k-points, 5 steps) and 22 s (448 k-points, 6 steps) on 16 vCPUs (AMD EPYC).", "Our DFT code, r²SCAN single point with band energies (8 atoms, 280 k-points, bands at 194 k-points): 23 s on 16 vCPUs (AMD EPYC).", "Our DFT code, r²SCAN single point with density of states (8 atoms, 100 k-points, 800-point k-mesh for the density of states): 37 s on 4 vCPUs (AMD EPYC).", "Our DFT code, r²SCAN+SOC single point with density of states (8 atoms, 100 k-points, 800-point k-mesh for the density of states): 33 s on 16 vCPUs (AMD EPYC).", "Together these used 32 vCPU-minutes."]}}